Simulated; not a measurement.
{"formula": "Sr2CuIn3", "space_group": "Cm", "property": "optical response and colour of a metal", "method": {"name": "r²SCAN", "program": "dft", "known_error": "In our tests on 21 metals, its reflectance near 633 nm missed the measured one by 4 percentage points in the median, but by 19 to 28 in copper, TiN and AuAl₂, and in an earlier test by 38 in VN."}, "notes": ["The spectrum is that of independent particles, without local fields or spin–orbit coupling. The free electrons' damping isn't calculated, but taken as 0.1 eV. The transitions between bands are smeared by 0.1 eV, and their lifetimes, which would smooth peaks and dips, are left out.", "A reflectance is a flat surface's at normal incidence, and the colour is that of its mirror reflection in daylight. They and ε are means over polarisations. The film is free-standing and has that mean ε, and the sunlight is AM1.5G. The sphere is far smaller than the wavelength, and a value for a range is a mean over photon energy. The dip is the lowest clear local minimum from 390 to 750 nm, and its place is only rough.", "The lowest plasmon is taken as the first energy at which ε₁ rises through zero with an ε₂ under 2, or under 5 if that zero is sharp. The strongest peak of energy loss can lie far higher. Over 8 eV ε₁ often grazes zero, so the plasmon can be many eV wide, and another zero could have counted. Its energy hasn't been tested against measurement."], "structure": {"cell": {"a": 11.567, "b": 4.854, "c": 7.961, "beta": 132.49}, "sites": [["Sr", "2a", 0, 0, 0], ["Sr", "2a", 0.0992, 0, 0.5945], ["Cu", "2a", 0.381, 0, 0.5647], ["In", "2a", 0.3837, 0, 0.2056], ["In", "2a", 0.6889, 0, 0.9803], ["In", "2a", 0.7297, 0, 0.4128]], "relaxed_in": "r²SCAN", "starting_structure": "a calculated one, made by putting other elements into a structure from the Materials Project or the Crystallography Open Database and relaxing it with the learned potential PET-OMat"}, "values": {"unscreened_plasma_energy_of_free_electrons_eV": 3.46, "least_unscreened_plasma_energy_over_polarisations_eV": 2.79, "polarisation_of_plasmon_and_onset": "in the direction in which the crystal conducts best", "lowest_plasmon_eV": 10.92, "interband_onset_eV": null, "reflectance_percent": {"450 nm": 53, "550 nm": 60, "633 nm": 59, "650 nm": 58}, "permittivity_at_633_nm": {"ε1": -2.4, "ε2": 25}, "dip_in_reflectance": {"wavelength_nm": 400, "reflectance_percent": 51}, "interband_ε2": {"0.5 eV": 30, "0.75 eV": 32, "1 eV": 31, "1.25 eV": 22, "1.5 eV": 25, "2 eV": 24, "3 eV": 11, "5 eV": 4.1}, "plasmonic_quality_−ε1/ε2_at_633_nm": 0.1, "colour_CIELAB": {"L*": 81, "a*": -1, "b*": 6, "C*": 6}, "sunlight_absorbed_by_an_opaque_piece_percent": 42, "daylight_through_a_10_nm_film_percent": 24, "width_of_hyperbolic_range_eV": 0.0, "absorption_of_a_small_sphere_in_water_um2_per_um3": {"400 to 700 nm": 18, "700 to 1350 nm": 5.3}, "mean_interband_ε2_from_800_to_2500_nm": 29}, "ground_state": {"method": "r²SCAN", "program": "dft", "energy_above_hull_meV_per_atom": 50, "magnetic_order": "none"}, "notes_on_the_results": {"notes": ["The free electrons' plasma energy is 3.46 eV (4.1 along b, 3.4 perpendicular to the bc plane and 2.8 along c). The plasmon is given for light polarised in the direction in which the crystal conducts best. With the transitions between bands, the lowest plasmon lies at 10.92 eV, where that polarisation's ε₁ rises through zero and ε₂, with the free electrons' part, is 0.38.", "Up to 8 eV, the mean ε₂ of the transitions between bands has a local peak of 35 at 0.8 eV. For light polarised in the direction in which the crystal conducts best, the ε₂ of the transitions between bands is already over 1 at 0.3 eV, the lowest energy that is looked at, so no onset is given. A clear window, in which it stays under 1 just above the plasmon, is looked for only where the plasmon lies under 5 eV.", "At 633 nm, by axis, ε is −3.8 + 26i at 4° from c, −3.8 + 19i along b and 0.33 + 30i nearly perpendicular to the bc plane. Depending on the polarisation, the reflectance runs from 57 to 60%, a contrast of 3 points.", "The absorption of a small sphere of it in water has no strong, clear peak between 0.5 and 5 eV, but rises to 124 μm² per μm³ by 5 eV. The sphere's plasmon needs ε₁ near −3.5 and a small ε₂.", "From 0.43 eV to 1.96 eV, ε₁ is negative for one polarisation and positive for another. But to count as hyperbolic it has to be larger in size than ε₂ in both, and no such range is 0.05 eV wide. Within that stretch it comes nearest at 1.16 eV, where ε is −7.4 + 28i along b and 13 + 21i at 3° from c."]}, "run_times": {"this_property": ["r²SCAN single point with independent-particle optics (6 atoms, 360 k-points, 96 bands, k·p interpolation between the k-points): 2.2 min on 4 vCPUs (AMD EPYC)."]}}